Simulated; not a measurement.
{"formula": "LaHfNbO6", "space_group": "P-31c", "property": "lattice thermal conductivity", "of": {"temperature_K": 300}, "method": {"name": "the phonons' Boltzmann equation with three-phonon, four-phonon and isotope scattering, and wave-like tunnelling between branches, on forces from r²SCAN", "program": "The DFT code, phono3py 4.13 and FourPhonon 1.3, with our own scripts for the force constants", "known_error": "In our test of r²SCAN near 300 K on 44 crystals that are bonded in three dimensions, it lay typically 13% above single crystals' measured values and 50% above polycrystals', and one in ten was off by a factor of 2."}, "notes": ["The crystal is taken as perfectly ordered, and any mixing of its elements on one kind of site, as in a solid solution, would usually lower the conductivity, and greatly if their masses differ widely.", "The conductivity is a mean over directions, for the perfect lattice as it is at 0 K, whether or not that survives to this temperature.", "The force constants were fitted to the forces in 78 randomly displaced supercells, with Born charges found by perturbation theory with r²SCAN.", "The strongest bonds set the cubic forces' share, which says little of a loosely held atom.", "The carriers' medians are weighted by the heat that each mode carries, and that of the free path needn't be the product of the other two. These medians follow whichever modes still carry the heat, so more scattering can raise them.", "Branches are counted from the lowest at each wavevector.", "The phonons' mesh has 405 wavevectors, and a listed mode's share of the heat is that of all its equivalent wavevectors together. The modes nearest Γ also stand for the longer waves that the mesh misses, so their shares, and those of the lowest frequencies, depend on the mesh.", "Tunnelling between branches is in the conductivity, and is left out of the shares of the heat and of the medians.", "Wavevectors q are in the reciprocal axes of the conventional cell.", "The values leave out spin–orbit coupling.", "The remaining notes are on the crystal's structure and ground state.", "In a wide-gap oxide of Ti, V, Nb, Ta, Mo or W, the gap in r²SCAN is typically 0 to 15% below the measured edge of absorption, by our tests."], "values": {"conductivity_W_per_m_K": 3.5, "conductivity_by_axis_W_per_m_K": {"a": 3.7, "b": 3.7, "c": 3.0}, "isotopically_pure_conductivity_W_per_m_K": 3.5, "conductivity_in_100_nm_grains_W_per_m_K": 2.8, "conductivity_by_axis_within_one_100_nm_grain_W_per_m_K": {"a": 3.0, "b": 3.0, "c": 2.4}, "frequency_below_which_heat_is_carried_in_100_nm_grains_cm-1": {"50%": 60, "90%": 235}, "percent_of_heat_by_the_lowest_three_branches_in_100_nm_grains": 54, "lattice_thermal_diffusivity_mm2_per_s": 1.5, "isochoric_heat_capacity_MJ_per_m3_K": 2.26, "heat_carriers": {"median_free_path_nm": 14, "median_speed_km_per_s": 2.4, "median_lifetime_ps": 5.5, "percent_of_heat_capacity_that_carries_half_the_heat": 1.5}, "frequency_below_which_heat_is_carried_cm-1": {"50%": 51, "90%": 181}, "percent_of_heat_by_frequency_cm-1": {"0 to 50": 42, "50 to 100": 36, "100 to 150": 8, "150 to 200": 5, "200 to 250": 2, "250 to 300": 3, "over 300": 4}, "percent_of_heat_by_branch": {"1": 24, "2": 21, "3": 18, "4": 4, "5": 3, "6": 3, "7 to 54": 27}, "modes_that_carry_the_most_heat": [{"branch": 3, "at": "q = (1/9, 0, 0)", "equivalent_wavevectors": 6, "frequency_cm-1": 51, "speed_km_per_s": 6.2, "lifetime_ps": 12, "percent_of_heat": 7.2}, {"branch": 1, "at": "q = (1/9, 0, 1/5)", "equivalent_wavevectors": 12, "frequency_cm-1": 28, "speed_km_per_s": 2.7, "lifetime_ps": 35, "percent_of_heat": 6.0}, {"branch": 2, "at": "q = (1/9, 0, 1/5)", "equivalent_wavevectors": 12, "frequency_cm-1": 29, "speed_km_per_s": 3.3, "lifetime_ps": 21, "percent_of_heat": 5.4}, {"branch": 3, "at": "q = (0, 0, 1/5)", "equivalent_wavevectors": 2, "frequency_cm-1": 31, "speed_km_per_s": 4.5, "lifetime_ps": 42, "percent_of_heat": 3.7}, {"branch": 3, "at": "q = (1/9, 0, 1/5)", "equivalent_wavevectors": 12, "frequency_cm-1": 57, "speed_km_per_s": 5.1, "lifetime_ps": 5.0, "percent_of_heat": 3.4}, {"branch": 2, "at": "q = (1/9, 0, 0)", "equivalent_wavevectors": 6, "frequency_cm-1": 28, "speed_km_per_s": 3.4, "lifetime_ps": 17, "percent_of_heat": 2.9}, {"branch": 1, "at": "q = (1/9, 0, 0)", "equivalent_wavevectors": 6, "frequency_cm-1": 19, "speed_km_per_s": 2.1, "lifetime_ps": 39, "percent_of_heat": 2.6}, {"branch": 2, "at": "q = (1/9, 0, 2/5)", "equivalent_wavevectors": 12, "frequency_cm-1": 44, "speed_km_per_s": 3.0, "lifetime_ps": 9.6, "percent_of_heat": 1.6}], "heat_capacity_weighted_anharmonic_linewidth_percent_of_frequency": 2.9, "cubic_forces_at_classical_thermal_displacements_percent_of_harmonic": 15, "four_phonon_percent_of_heat_carrying_phonons_scattering": 6, "tunnelling_percent_of_conductivity": 12}, "structure": {"cell": {"a": 5.392, "c": 10.233}, "sites": [["La", "2b", 0, 0, 0], ["Hf", "2c", "1/3", "2/3", 0.25], ["Nb", "2d", "2/3", "1/3", 0.25], ["O", "12i", 0.0117, 0.3742, 0.6424]], "relaxed_in": "r²SCAN", "starting_structure": "a calculated one from the Alexandria database"}, "ground_state": {"method": "r²SCAN", "program": "dft", "energy_above_hull_meV_per_atom": 69, "magnetic_order": "none"}, "notes_on_the_results": {"notes": ["The conductivity would be 6% higher without four-phonon scattering, and 1% higher in the relaxation-time approximation.", "Our own correction for the longest sound waves, which phono3py's mesh samples poorly, gives 12% of the conductivity.", "The grains' walls are taken to scatter every phonon. The conductivity in grains includes 0.42 W/(m K) of tunnelling, which was calculated again with the walls' scattering added to the modes' widths. The values by axis within one grain include tunnelling.", "Tunnelling isn't calculated again for the mean values without four-phonon scattering and with one isotope of each element, but is held at 0.42 W/(m K).", "By the fitted force constants, the lowest optical mode at Γ is 71 cm⁻¹, moving the atoms mostly along c, with 83% of its kinetic energy on Hf and 16% on Nb; and the lowest mode of the waves that double the cell, at M, is 11 cm⁻¹, with 58% of its kinetic energy on La, 22% on Hf and 11% on Nb. Under 40 cm⁻¹ the fit can be off by tens of cm⁻¹, and can hide a weak instability. A mode can be low because its atoms are heavy, so these shares needn't show which atom is held most loosely.", "A separate calculation of its harmonic spectrum, by frozen waves, found no imaginary mode at its own wavevectors."]}, "run_times": {"this_property": ["Drawing of randomly displaced supercells: 1 s on 4 vCPUs (AMD EPYC).", "r²SCAN single point, 76 runs: from 8 s (54 atoms, 2×2×2 k-mesh) to 47 s (90 atoms, 2×2×2 k-mesh) on 16 vCPUs, summing to 22 min.", "r²SCAN single point, 6 runs (54 atoms, 6 k-points): 38 to 55 s each on 4 vCPUs (Intel Xeon), summing to 4.7 min.", "r²SCAN DFPT permittivity and Born charges with their ground state (18 atoms, 48 k-points, further k-points of its own for the field's response): 14 s on 16 vCPUs (Intel Xeon).", "phono3py and FourPhonon, phonon Boltzmann transport with three-phonon scattering and randomly sampled four-phonon processes, after a fit of force constants to given forces (18 atoms, 405 three-phonon q-points): 3.5 min on 16 vCPUs (AMD EPYC).", "Together these used 7.2 vCPU-hours."]}}